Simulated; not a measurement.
{"formula": "BiCrO4F", "space_group": "C2/m", "property": "shifts of the vibrations at Γ with pressure", "method": {"name": "harmonic modes at Γ, from force constants by perturbation theory in r²SCAN, in cells with 2% less and more volume, with the shape and atoms relaxed", "program": "The DFT code, with our own scripts for the modes and their slopes", "known_error": "In our tests on 14 insulators without moments, half of 62 measured slopes, all under 10 cm⁻¹ per GPa, were met within 0.4, and nine in ten within 1.1."}, "notes": ["A Grüneisen parameter is −d ln ν/d ln V, and a slope is that times the frequency over the bulk modulus, both at zero pressure and 0 K.", "Under 50 cm⁻¹ neither a Grüneisen parameter nor a slope counts as a value, since a small error in the forces can change them much.", "In our tests, two codes' Grüneisen parameters differed by up to 0.15 for lines above 170 cm⁻¹, and mostly by up to 0.4 for those from 90 to 150, and none under 90 was compared. For a line near 90 cm⁻¹ that pressure softens fast, they were −5.9 and −4.4.", "Polar modes are taken at their transverse frequencies.", "The cell's angles change too, so the axes' changes needn't add up to the volume's.", "The vibrations are calculated without spin–orbit coupling, which can shift them with such heavy atoms."], "values": {"highest_mode_slope_cm-1_per_GPa": 2.2, "highest_mode_gruneisen_parameter": 0.12, "least_gruneisen_parameter_of_modes_from_50_cm-1": null, "modes": [{"frequency_cm-1": 45, "symmetry": "Au", "allowed_in": "infrared", "gruneisen_parameter": null, "slope_cm-1_per_GPa": null, "kinetic_energy_and_motion": "O 81%; turns CrO₄ groups"}, {"frequency_cm-1": 46, "symmetry": "Bg", "allowed_in": "Raman", "gruneisen_parameter": null, "slope_cm-1_per_GPa": null, "kinetic_energy_and_motion": "O 55%, F 44%"}, {"frequency_cm-1": 57, "symmetry": "Ag", "allowed_in": "Raman", "gruneisen_parameter": 1.0, "slope_cm-1_per_GPa": 1.0, "kinetic_energy_and_motion": "Bi 85%"}, {"frequency_cm-1": 59, "symmetry": "Bg", "allowed_in": "Raman", "gruneisen_parameter": 3.9, "slope_cm-1_per_GPa": 4.3, "kinetic_energy_and_motion": "Bi 56%, O 33%"}, {"frequency_cm-1": 70, "symmetry": "Bg", "allowed_in": "Raman", "gruneisen_parameter": -1.8, "slope_cm-1_per_GPa": -2.4, "kinetic_energy_and_motion": "O 52%, Cr 25%, Bi 23%; shifts CrO₄ groups"}, {"frequency_cm-1": 92, "symmetry": "Bu", "allowed_in": "infrared", "gruneisen_parameter": 3.4, "slope_cm-1_per_GPa": 5.9, "kinetic_energy_and_motion": "Bi 37%, O 33%, Cr 26%; shifts CrO₄ groups"}, {"frequency_cm-1": 111, "symmetry": "Bg", "allowed_in": "Raman", "gruneisen_parameter": 0.5, "slope_cm-1_per_GPa": 0.9, "kinetic_energy_and_motion": "O 45%, F 36%, Bi 17%"}, {"frequency_cm-1": 113, "symmetry": "Bu", "allowed_in": "infrared", "gruneisen_parameter": 1.8, "slope_cm-1_per_GPa": 3.9, "kinetic_energy_and_motion": "O 52%, Bi 27%, Cr 19%"}, {"frequency_cm-1": 115, "symmetry": "Au", "allowed_in": "infrared", "gruneisen_parameter": 2.6, "slope_cm-1_per_GPa": 5.6, "kinetic_energy_and_motion": "O 46%, Bi 31%, Cr 23%; shifts CrO₄ groups"}, {"frequency_cm-1": 117, "symmetry": "Ag", "allowed_in": "Raman", "gruneisen_parameter": 1.2, "slope_cm-1_per_GPa": 2.6, "kinetic_energy_and_motion": "O 41%, Cr 30%, Bi 28%; shifts CrO₄ groups"}, {"frequency_cm-1": 130, "symmetry": "Ag", "allowed_in": "Raman", "gruneisen_parameter": null, "slope_cm-1_per_GPa": null, "kinetic_energy_and_motion": "O 74%, Bi 18%; turns CrO₄ groups"}, {"frequency_cm-1": 142, "symmetry": "Ag", "allowed_in": "Raman", "gruneisen_parameter": 2.2, "slope_cm-1_per_GPa": 5.8, "kinetic_energy_and_motion": "Bi 58%, O 24%, Cr 17%"}, {"frequency_cm-1": 143, "symmetry": "Au", "allowed_in": "infrared", "gruneisen_parameter": 0.2, "slope_cm-1_per_GPa": 0.6, "kinetic_energy_and_motion": "O 93%; turns CrO₄ groups"}, {"frequency_cm-1": 157, "symmetry": "Ag", "allowed_in": "Raman", "gruneisen_parameter": 1.9, "slope_cm-1_per_GPa": 5.7, "kinetic_energy_and_motion": "O 57%, Cr 31%; shifts CrO₄ groups"}, {"frequency_cm-1": 158, "symmetry": "Au", "allowed_in": "infrared", "gruneisen_parameter": -0.4, "slope_cm-1_per_GPa": -1.3, "kinetic_energy_and_motion": "F 75%, O 21%"}, {"frequency_cm-1": 173, "symmetry": "Bu", "allowed_in": "infrared", "gruneisen_parameter": 0.97, "slope_cm-1_per_GPa": 3.1, "kinetic_energy_and_motion": "O 90%; turns CrO₄ groups"}, {"frequency_cm-1": 196, "symmetry": "Bg", "allowed_in": "Raman", "gruneisen_parameter": 2.23, "slope_cm-1_per_GPa": 8.2, "kinetic_energy_and_motion": "O 70%, Cr 17%; turns CrO₄ groups"}, {"frequency_cm-1": 264, "symmetry": "Bu", "allowed_in": "infrared", "gruneisen_parameter": 2.26, "slope_cm-1_per_GPa": 11.2, "kinetic_energy_and_motion": "F 85%; stretches Bi–F"}, {"frequency_cm-1": 300, "symmetry": "Ag", "allowed_in": "Raman", "gruneisen_parameter": 1.38, "slope_cm-1_per_GPa": 7.8, "kinetic_energy_and_motion": "F 89%; stretches Bi–F"}, {"frequency_cm-1": 320, "symmetry": "Au", "allowed_in": "infrared", "gruneisen_parameter": 0.05, "slope_cm-1_per_GPa": 0.3, "kinetic_energy_and_motion": "O 94%; bends CrO₄ groups"}, {"frequency_cm-1": 321, "symmetry": "Bu", "allowed_in": "infrared", "gruneisen_parameter": -0.47, "slope_cm-1_per_GPa": -2.9, "kinetic_energy_and_motion": "F 65%, O 31%; stretches Bi–F"}, {"frequency_cm-1": 324, "symmetry": "Bg", "allowed_in": "Raman", "gruneisen_parameter": -0.23, "slope_cm-1_per_GPa": -1.4, "kinetic_energy_and_motion": "O 100%; bends CrO₄ groups"}, {"frequency_cm-1": 353, "symmetry": "Au", "allowed_in": "infrared", "gruneisen_parameter": -0.28, "slope_cm-1_per_GPa": -1.8, "kinetic_energy_and_motion": "O 87%; bends CrO₄ groups"}, {"frequency_cm-1": 358, "symmetry": "Bu", "allowed_in": "infrared", "gruneisen_parameter": 0.09, "slope_cm-1_per_GPa": 0.6, "kinetic_energy_and_motion": "O 76%, F 15%; bends CrO₄ groups"}, {"frequency_cm-1": 365, "symmetry": "Ag", "allowed_in": "Raman", "gruneisen_parameter": 0.38, "slope_cm-1_per_GPa": 2.6, "kinetic_energy_and_motion": "O 83%; bends CrO₄ groups"}, {"frequency_cm-1": 371, "symmetry": "Bg", "allowed_in": "Raman", "gruneisen_parameter": 0.07, "slope_cm-1_per_GPa": 0.5, "kinetic_energy_and_motion": "O 84%, Cr 15%; bends CrO₄ groups"}, {"frequency_cm-1": 371, "symmetry": "Ag", "allowed_in": "Raman", "gruneisen_parameter": 0.27, "slope_cm-1_per_GPa": 1.9, "kinetic_energy_and_motion": "O 86%; bends CrO₄ groups"}, {"frequency_cm-1": 385, "symmetry": "Ag", "allowed_in": "Raman", "gruneisen_parameter": -0.38, "slope_cm-1_per_GPa": -2.8, "kinetic_energy_and_motion": "F 93%; stretches Bi–F"}, {"frequency_cm-1": 386, "symmetry": "Bu", "allowed_in": "infrared", "gruneisen_parameter": 0.31, "slope_cm-1_per_GPa": 2.2, "kinetic_energy_and_motion": "O 73%, Cr 20%; bends CrO₄ groups"}, {"frequency_cm-1": 418, "symmetry": "Ag", "allowed_in": "Raman", "gruneisen_parameter": 0.38, "slope_cm-1_per_GPa": 3.0, "kinetic_energy_and_motion": "O 78%, Cr 22%; bends CrO₄ groups"}, {"frequency_cm-1": 428, "symmetry": "Bu", "allowed_in": "infrared", "gruneisen_parameter": 0.23, "slope_cm-1_per_GPa": 1.8, "kinetic_energy_and_motion": "O 67%, Cr 22%; bends CrO₄ groups"}, {"frequency_cm-1": 794, "symmetry": "Au", "allowed_in": "infrared", "gruneisen_parameter": 0.37, "slope_cm-1_per_GPa": 5.5, "kinetic_energy_and_motion": "O 60%, Cr 40%; stretches Cr–O antisymmetrically"}, {"frequency_cm-1": 804, "symmetry": "Bg", "allowed_in": "Raman", "gruneisen_parameter": 0.34, "slope_cm-1_per_GPa": 5.2, "kinetic_energy_and_motion": "O 61%, Cr 38%; stretches Cr–O antisymmetrically"}, {"frequency_cm-1": 870, "symmetry": "Bu", "allowed_in": "infrared", "gruneisen_parameter": 0.24, "slope_cm-1_per_GPa": 3.9, "kinetic_energy_and_motion": "O 75%, Cr 24%; stretches Cr–O"}, {"frequency_cm-1": 885, "symmetry": "Ag", "allowed_in": "Raman", "gruneisen_parameter": 0.53, "slope_cm-1_per_GPa": 8.8, "kinetic_energy_and_motion": "O 71%, Cr 29%; stretches Cr–O antisymmetrically"}, {"frequency_cm-1": 921, "symmetry": "Ag", "allowed_in": "Raman", "gruneisen_parameter": 0.39, "slope_cm-1_per_GPa": 6.8, "kinetic_energy_and_motion": "O 83%, Cr 17%; stretches Cr–O"}, {"frequency_cm-1": 929, "symmetry": "Bu", "allowed_in": "infrared", "gruneisen_parameter": 0.39, "slope_cm-1_per_GPa": 6.9, "kinetic_energy_and_motion": "O 81%, Cr 19%; stretches Cr–O"}, {"frequency_cm-1": 967, "symmetry": "Ag", "allowed_in": "Raman", "gruneisen_parameter": 0.1, "slope_cm-1_per_GPa": 1.8, "kinetic_energy_and_motion": "O 76%, Cr 24%; stretches Cr–O"}, {"frequency_cm-1": 974, "symmetry": "Bu", "allowed_in": "infrared", "gruneisen_parameter": 0.12, "slope_cm-1_per_GPa": 2.2, "kinetic_energy_and_motion": "O 75%, Cr 25%; stretches Cr–O"}], "bulk_modulus_GPa": 53, "percent_change_of_axes_for_1_percent_of_volume": {"a": 0.56, "b": 0.19, "c": 0.33}}, "structure": {"cell": {"a": 9.503, "b": 7.255, "c": 6.776, "beta": 106.58}, "sites": [["Bi", "4i", 0.2037, 0, 0.1262], ["Cr", "4i", 0.3495, 0, 0.7166], ["O", "4i", 0.2476, 0, 0.4778], ["O", "4i", 0.4801, 0, 0.2741], ["O", "8j", 0.1885, 0.3193, 0.1558], ["F", "4i", 0.0143, 0, 0.8213]], "relaxed_in": "r²SCAN", "starting_structure": "a calculated one from the Alexandria database"}, "ground_state": {"method": "r²SCAN", "program": "dft", "energy_above_hull_meV_per_atom": 0, "magnetic_order": "none"}, "notes_on_the_results": {"notes": ["The line at 130 cm⁻¹ moves too unevenly on the two sides to have a single slope. Squeezing and stretching give Grüneisen parameters of 4.20 and 2.14. Any other figure for such a line is the mean of the two sides', and counts as no value.", "A separate calculation of its harmonic spectrum, by frozen waves, found no imaginary mode at its own wavevectors.", "The remaining notes are on the crystal's structure and ground state.", "Without spin–orbit coupling, a wide gap in r²SCAN of an oxide of Bi is typically within about 10% of the measured edge of absorption."]}, "run_times": {"this_property": ["r²SCAN relaxation in a fixed cell, 7 runs (14 atoms, 192 k-points): from 18 s (4 steps) to 42 s (7 steps) on 16 vCPUs (AMD EPYC), summing to 3.5 min.", "r²SCAN DFPT Γ-point phonons with their ground state, 3 runs (14 atoms, 75 k-points): 18 to 39 s each on 16 vCPUs, summing to 92 s.", "Together these used 81 vCPU-minutes."]}}